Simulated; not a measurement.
{"formula": "ZnGeP", "space_group": "C2/m", "property": "orbital make-up of the electronic states", "method": {"name": "r²SCAN, with Löwdin's projections of the states", "program": "our DFT code", "known_error": "In our tests on 61 crystals, our DFT code and VASP agreed within 0.05 eV on a centre and 1 point on a share nine times in ten, but another choice of orbitals often changes a share by 10 to 60% of itself, and typically moves a centre by 0.1 eV, or by 0.3 for an early metal's d and 0.7 for a metal's p."}, "notes": ["Our DFT code projects the states on free atoms' orbitals, made orthogonal by Löwdin's method, and our own script averages over energy, so counts and shares are approximate.", "A shell's centre is the mean energy of the middle 80% of its filled states, over all its element's atoms, and its marks are the means around their 10% and 90% points. Its count includes its share of the bonds, so a formally empty shell has one too.", "In our tests against measurement (in arXiv:1505.05245 and arXiv:2007.11150), r²SCAN put the d states of Zn and Cd 1.6 to 3.2 eV too high.", "Energies are from the valence-band top, and states are counted down to −17 eV. A shell may have gaps between its marks, so its centre is a mean and needn't be a level. Weight in a distant band can pull a mark far out, and the centre too.", "The shares of the highest filled and the lowest empty state are means over any states that are degenerate with them. Those within 0.3 eV can differ, since a flatter band nearby can outweigh that state.", "The rest of the states lies in shells that aren't named, such as most elements' outer s, or in no orbital, as between the atoms. Most metals' empty p shells aren't projected on, so their neighbours' counts and shares take in part of that weight."], "caution": "The crystal's structure or ground state is in some doubt; see the notes after the results.", "structure": {"cell": {"a": 11.134, "b": 4.021, "c": 6.111, "beta": 121.22}, "sites": [["Zn", "4i", 0.0619, 0, 0.3746], ["Ge", "4i", 0.2219, 0, 0.8625], ["P", "4i", 0.4134, 0, 0.7978]], "relaxed_in": "r²SCAN", "starting_structure": "a calculated one from the Alexandria database"}, "values": {"filled_shells": {"Zn 3d": {"electrons_per_atom": 10.0, "centre_eV": -7.49, "lower_mark_eV": -7.9, "upper_mark_eV": -7.0}, "Ge 4s": {"electrons_per_atom": 1.4, "centre_eV": -8.81, "lower_mark_eV": -12.1, "upper_mark_eV": -3.8}, "Ge 4p": {"electrons_per_atom": 2.9, "centre_eV": -3.58, "lower_mark_eV": -9.1, "upper_mark_eV": -1.1}, "P 3p": {"electrons_per_atom": 3.9, "centre_eV": -3.89, "lower_mark_eV": -8.4, "upper_mark_eV": -1.2}}, "shares_within_0.3_eV_of_the_valence_band_top_percent": {"P 3p": 56, "Ge 4p": 31, "Zn 3d": 3, "the rest": 9}, "shares_within_0.3_eV_of_the_conduction_band_bottom_percent": {"Ge 4p": 31, "P 3p": 24, "Ge 4s": 17, "the rest": 28}, "shares_of_the_highest_filled_state_percent": {"P 3p": 61, "Ge 4p": 30, "Zn 3d": 3, "the rest": 6}, "shares_of_the_lowest_empty_state_percent": {"P 3p": 26, "Ge 4p": 25, "Ge 4s": 18, "the rest": 30}}, "ground_state": {"method": "r²SCAN", "program": "our DFT code", "energy_above_hull_meV_per_atom": 72, "magnetic_order": "none"}, "notes_on_the_results": {"notes": ["The remaining notes are on the crystal's structure and ground state.", "In r²SCAN, a gap as narrow as this crystal's is often half the real one, or less."]}, "run_times": {"this_property": ["Our DFT code, r²SCAN single point with density of states (6 atoms, 11×11×11 k-mesh, 17×17×17 k-mesh for the density of states): 39 s on 16 vCPUs (AMD EPYC)."]}}